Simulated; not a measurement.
{"formula": "CsKSnO3", "space_group": "C2/c", "property": "electric field gradients and quadrupole couplings", "method": {"name": "r²SCAN", "program": "dft", "known_error": "In our tests on 74 crystals, 83 quadrupole couplings of various elements lay typically 10% from the measured ones, and within 25% four times in five, though small ones can be far off."}, "notes": ["The gradients are for atoms at rest. Vzz is the tensor's principal value of largest size. A coupling is the size of eQVzz/h, for the isotope's tabulated quadrupole moment Q (Stone, IAEA, INDC(NDS)-0833, 2021). A site's number counts its element's sites in the structure's order.", "Spin–orbit coupling is left out, which can move the gradients at and beside Sn. In our tests it moved some heavy elements' by next to nothing, and Bi's in Bi₂Se₃ by over half.", "The remaining notes are on the crystal's structure and ground state.", "The gap in r²SCAN is typically 20 to 30% too narrow, by our tests."], "caution": "Some of these results are doubtful; see the notes after them.", "structure": {"cell": {"a": 6.435, "b": 12.554, "c": 5.864, "beta": 97.98}, "sites": [["Cs", "4e", 0, 0.2407, 0.25], ["K", "4e", 0, 0.9129, 0.25], ["Sn", "4e", 0, 0.5503, 0.25], ["O", "4e", 0, 0.7049, 0.25], ["O", "8f", 0.2004, 0.4733, 0.4953]], "relaxed_in": "r²SCAN", "starting_structure": "a calculated one from the Alexandria database"}, "values": {"sites": {"Cs": {"Vzz_1e21_V_per_m2": 10.9, "asymmetry": 0.61, "isotope": "133Cs", "quadrupole_coupling_size_MHz": 0.904, "highest_NQR_line_MHz": 0.186}, "K": {"Vzz_1e21_V_per_m2": 2.26, "asymmetry": 0.62, "Vzz_axis": "at 90° to its shortest bond (to O)", "isotope": "39K", "quadrupole_coupling_size_MHz": 3.29, "highest_NQR_line_MHz": 1.75}, "Sn": {"Vzz_1e21_V_per_m2": -9.84, "asymmetry": 0.96}, "O1": {"Vzz_1e21_V_per_m2": 9.56, "asymmetry": 0.33, "isotope": "17O", "quadrupole_coupling_size_MHz": 5.92, "highest_NQR_line_MHz": 1.74}, "O2": {"Vzz_1e21_V_per_m2": 6.81, "asymmetry": 0.65, "isotope": "17O", "quadrupole_coupling_size_MHz": 4.22, "highest_NQR_line_MHz": 1.18}}}, "ground_state": {"method": "r²SCAN", "program": "dft", "energy_above_hull_meV_per_atom": 0, "magnetic_order": "none"}, "notes_on_the_results": {"notes": ["Where the asymmetry is near 1, Vzz's sign and axis say little."]}, "run_times": {"this_property": ["r²SCAN single point with electric field gradients (12 atoms, 192 k-points): 26 s on 4 vCPUs (Intel Xeon)."]}}